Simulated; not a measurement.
{"formula": "FeCo2", "space_group": "Cmmm", "property": "optical response and colour of a metal", "method": {"name": "r²SCAN", "program": "dft", "known_error": "In our tests on 21 metals, its reflectance near 633 nm missed the measured one by 4 percentage points in the median, but by 19 to 28 in copper, TiN and AuAl₂, and in an earlier test by 38 in VN."}, "notes": ["The spectrum is that of independent particles, without local fields or spin–orbit coupling. The free electrons' damping isn't calculated, but taken as 0.1 eV. The transitions between bands are smeared by 0.1 eV, and their lifetimes, which would smooth peaks and dips, are left out.", "A reflectance is a flat surface's at normal incidence, and the colour is that of its mirror reflection in daylight. They and ε are means over polarisations. The film is free-standing and has that mean ε, and the sunlight is AM1.5G. The sphere is far smaller than the wavelength, and a value for a range is a mean over photon energy. The dip is the lowest clear local minimum from 390 to 750 nm, and its place is only rough.", "These are the figures of the magnetic order that is given, and can change much with that order. The plasma energy and colour can be far off if the moments are false.", "The lowest plasmon is taken as the first energy at which ε₁ rises through zero with an ε₂ under 2, or under 5 if that zero is sharp. The strongest peak of energy loss can lie far higher. Over 8 eV ε₁ often grazes zero, so the plasmon can be many eV wide, and another zero could have counted. Its energy hasn't been tested against measurement.", "The remaining notes are on the crystal's structure and ground state.", "r²SCAN puts the magnetic metals Cr, Fe and Co too low in energy beside many of their compounds, so one that has been made can seem unstable, most of all where that element is among its competing phases.", "r²SCAN can give a metal moments that are too large, or that the real one lacks, and can choose the wrong order."], "caution": "The crystal's structure or ground state is in some doubt; see the notes after the results.", "structure": {"cell": {"a": 2.811, "b": 12.031, "c": 3.994}, "sites": [["Fe", "4i", 0, 0.3344, 0], ["Co", "2a", 0, 0, 0], ["Co", "2c", 0.5, 0, 0.5], ["Co", "4j", 0, 0.1664, 0.5]], "relaxed_in": "r²SCAN", "starting_structure": "a calculated one from the Alexandria database"}, "values": {"unscreened_plasma_energy_of_free_electrons_eV": 7.38, "least_unscreened_plasma_energy_over_polarisations_eV": 7.03, "polarisation_of_plasmon_and_onset": "none, as they are those of the mean ε", "lowest_plasmon_eV": 15.73, "interband_onset_eV": null, "reflectance_percent": {"450 nm": 52, "550 nm": 53, "633 nm": 52, "650 nm": 52}, "permittivity_at_633_nm": {"ε1": -1.0, "ε2": 17}, "dip_in_reflectance": {"wavelength_nm": 650, "reflectance_percent": 52}, "interband_ε2": {"0.5 eV": 43, "0.75 eV": 23, "1 eV": 16, "1.25 eV": 9.9, "1.5 eV": 10, "2 eV": 17, "3 eV": 18, "5 eV": 4.6}, "plasmonic_quality_−ε1/ε2_at_633_nm": 0.06, "colour_CIELAB": {"L*": 78, "a*": -1, "b*": 0, "C*": 1}, "sunlight_absorbed_by_an_opaque_piece_percent": 33, "daylight_through_a_10_nm_film_percent": 25, "width_of_hyperbolic_range_eV": 0.0, "absorption_of_a_small_sphere_in_water_um2_per_um3": {"400 to 700 nm": 15, "700 to 1350 nm": 5.9}, "mean_interband_ε2_from_800_to_2500_nm": 18}, "ground_state": {"method": "r²SCAN", "program": "dft", "energy_above_hull_meV_per_atom": 44, "magnetic_order": "ferromagnetic"}, "notes_on_the_results": {"notes": ["The free electrons' plasma energy is 7.38 eV (7.7 along a, 7.0 along b and 7.5 along c). The mean ε₁ first rises through zero at 6.87 eV, but with an ε₂ of 3.1 that is too damped to count as a plasmon. With such a loss a zero counts only if its width is under a fifth of its energy, and this one's width is 1.56 eV. The lowest zero that is sharp, or has little loss, is the plasmon at 15.73 eV.", "Up to 8 eV, the mean ε₂ of the transitions between bands has local peaks of 18 at 2.9 eV and 6.9 at 7.4 eV. It is already over 1 at 0.3 eV, the lowest energy that is looked at, so no onset is given. A clear window, in which it stays under 1 just above the plasmon, is looked for only where the plasmon lies under 5 eV.", "At 633 nm, depending on the polarisation, it reflects 53% along a, 50% along b and 53% along c, a contrast of 3 points.", "The absorption of a small sphere of it in water has no strong, clear peak between 0.5 and 5 eV, but rises to 105 μm² per μm³ by 5 eV. The sphere's plasmon needs ε₁ near −3.5 and a small ε₂.", "From 2.36 eV to 2.82 eV, ε₁ is negative for one polarisation and positive for another, and that is the widest of several such stretches. But to count as hyperbolic it has to be larger in size than ε₂ in both, and no such range is 0.05 eV wide. Within that stretch it comes nearest at 2.72 eV, where ε is −2.1 + 16i along a, 0.69 + 18i along b and 0.32 + 18i along c.", "The remaining notes are on the crystal's structure and ground state.", "Another structure of this formula, one from Alexandria in space group P4/mmm, lies 32 meV per atom below the crystal."]}, "run_times": {"this_property": ["r²SCAN single point with independent-particle optics (6 atoms, 1,280 k-points, 640-point k-mesh for the optics, 113 bands, k·p interpolation between the k-points, spin-polarised): 7.0 min on 4 vCPUs (Intel Xeon)."]}}